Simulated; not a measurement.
{"series": "dissociative adsorption, as the site changes (reaction: PH₃(g) → PH₂* + H*; crystal: Ge; face: (001)-2×1; cover of the other sites: none; site's atoms: Ge and Sn)", "what_changes": "the site", "about": "These values are gathered from the members' own records, and the series may have further members that aren't given here. A pair of members is compared in the methods that have both. The methods disagree on it if two put it in opposite orders, each by more than any stated margin, and it's otherwise too close to tell if one is within that margin. Signs are counted likewise. A percentage is null where the mean size is within the margin. Agreement between methods doesn't show that they're right.", "quantities": [{"quantity": "the barrier from the lowest earlier minimum on the surface to the saddle, in eV", "methods_and_checks": ["Plane-wave PAW DFT on slabs in the DFT code, with no zero-point terms. A learned potential proposed the structures, r²SCAN+rVV10 converged them, and any other method is a single point on those. This sort of step missed our check against measurements. Against 3 measured activation energies of hydrides' and HCl's sticking on Si(001) and Ge(001), with zero-point terms added and the lowest of our mechanisms for each, r²SCAN+rVV10 was off by 0.33 eV on average (98% of their mean size), and too low in each. On the same structures the error was 0.26 eV (77%) in HSE06-D3(BJ), 0.21 eV (62%) in rev-vdW-DF2, 0.19 eV (57%) in RPBE. An apparent activation energy of sticking is only a rough measure of the saddle's energy from the gas. RPBE has no dispersion term, so can put a state that dispersion binds, as it does a large adsorbed molecule, far too high. The methods' agreement is therefore also counted without it."], "members": [{"member": "at neighbouring atoms of two dimers in one row (bare Ge and bare Sn)", "note": "Its reaction energy is for the product in which PH₂ goes to the Sn atom and H to the Ge atom, and its other values are for a path on which PH₂ goes to the Ge atom and H to the Sn atom.", "r²SCAN+rVV10": 0.82, "HSE06-D3(BJ)": 0.95, "rev-vdW-DF2": 0.84, "RPBE": 0.86}, {"member": "at the two atoms of one dimer (bare Ge and bare Sn)", "r²SCAN+rVV10": 1.1, "HSE06-D3(BJ)": 1.23, "rev-vdW-DF2": 1.12, "RPBE": 1.1}], "agreement": {"margin": 0.03, "all methods but RPBE": {"on_each_member's_sign": {"agree": 2, "disagree": 0}, "on_each_pair's_order": {"agree": 1, "disagree": 0}}, "all methods": {"on_each_member's_sign": {"agree": 2, "disagree": 0}, "on_each_pair's_order": {"agree": 1, "disagree": 0}}, "HSE06-D3(BJ) against r²SCAN+rVV10": {"on_each_member's_sign": {"agree": 2, "disagree": 0}, "on_each_pair's_order": {"agree": 1, "disagree": 0}, "mean_difference": 0.13, "mean_absolute_difference_as_percent_of_the_mean_size": 13.5, "mean_absolute_difference_in_changes_between_members_as_percent_of_their_mean_size": 0.0}, "rev-vdW-DF2 against r²SCAN+rVV10": {"on_each_member's_sign": {"agree": 2, "disagree": 0}, "on_each_pair's_order": {"agree": 1, "disagree": 0}, "mean_difference": 0.02, "mean_absolute_difference_as_percent_of_the_mean_size": 2.1, "mean_absolute_difference_in_changes_between_members_as_percent_of_their_mean_size": 0.0}, "RPBE against r²SCAN+rVV10": {"on_each_member's_sign": {"agree": 2, "disagree": 0}, "on_each_pair's_order": {"agree": 1, "disagree": 0}, "mean_difference": 0.02, "mean_absolute_difference_as_percent_of_the_mean_size": 2.1, "mean_absolute_difference_in_changes_between_members_as_percent_of_their_mean_size": 14.3}}}, {"quantity": "the largest rise on the whole way from the reactants to the products, any desorption included, in eV", "methods_and_checks": ["Plane-wave PAW DFT on slabs in the DFT code, with no zero-point terms. A learned potential proposed the structures, r²SCAN+rVV10 converged them, and any other method is a single point on those. This sort of step missed our check against measurements. Against 3 measured activation energies of hydrides' and HCl's sticking on Si(001) and Ge(001), with zero-point terms added and the lowest of our mechanisms for each, r²SCAN+rVV10 was off by 0.33 eV on average (98% of their mean size), and too low in each. On the same structures the error was 0.26 eV (77%) in HSE06-D3(BJ), 0.21 eV (62%) in rev-vdW-DF2, 0.19 eV (57%) in RPBE. An apparent activation energy of sticking is only a rough measure of the saddle's energy from the gas. RPBE has no dispersion term, so can put a state that dispersion binds, as it does a large adsorbed molecule, far too high. The methods' agreement is therefore also counted without it."], "members": [{"member": "at neighbouring atoms of two dimers in one row (bare Ge and bare Sn)", "note": "Its reaction energy is for the product in which PH₂ goes to the Sn atom and H to the Ge atom, and its other values are for a path on which PH₂ goes to the Ge atom and H to the Sn atom.", "r²SCAN+rVV10": 0.82, "HSE06-D3(BJ)": 0.95, "rev-vdW-DF2": 0.84, "RPBE": 0.86}, {"member": "at the two atoms of one dimer (bare Ge and bare Sn)", "r²SCAN+rVV10": 1.1, "HSE06-D3(BJ)": 1.23, "rev-vdW-DF2": 1.12, "RPBE": 1.1}], "agreement": {"margin": 0.03, "all methods but RPBE": {"on_each_member's_sign": {"agree": 2, "disagree": 0}, "on_each_pair's_order": {"agree": 1, "disagree": 0}}, "all methods": {"on_each_member's_sign": {"agree": 2, "disagree": 0}, "on_each_pair's_order": {"agree": 1, "disagree": 0}}, "HSE06-D3(BJ) against r²SCAN+rVV10": {"on_each_member's_sign": {"agree": 2, "disagree": 0}, "on_each_pair's_order": {"agree": 1, "disagree": 0}, "mean_difference": 0.13, "mean_absolute_difference_as_percent_of_the_mean_size": 13.5, "mean_absolute_difference_in_changes_between_members_as_percent_of_their_mean_size": 0.0}, "rev-vdW-DF2 against r²SCAN+rVV10": {"on_each_member's_sign": {"agree": 2, "disagree": 0}, "on_each_pair's_order": {"agree": 1, "disagree": 0}, "mean_difference": 0.02, "mean_absolute_difference_as_percent_of_the_mean_size": 2.1, "mean_absolute_difference_in_changes_between_members_as_percent_of_their_mean_size": 0.0}, "RPBE against r²SCAN+rVV10": {"on_each_member's_sign": {"agree": 2, "disagree": 0}, "on_each_pair's_order": {"agree": 1, "disagree": 0}, "mean_difference": 0.02, "mean_absolute_difference_as_percent_of_the_mean_size": 2.1, "mean_absolute_difference_in_changes_between_members_as_percent_of_their_mean_size": 14.3}}}, {"quantity": "the saddle's energy from the gas, in eV", "methods_and_checks": ["Plane-wave PAW DFT on slabs in the DFT code, with no zero-point terms. A learned potential proposed the structures, r²SCAN+rVV10 converged them, and any other method is a single point on those. This sort of step missed our check against measurements. Against 3 measured activation energies of hydrides' and HCl's sticking on Si(001) and Ge(001), with zero-point terms added and the lowest of our mechanisms for each, r²SCAN+rVV10 was off by 0.33 eV on average (98% of their mean size), and too low in each. On the same structures the error was 0.26 eV (77%) in HSE06-D3(BJ), 0.21 eV (62%) in rev-vdW-DF2, 0.19 eV (57%) in RPBE. An apparent activation energy of sticking is only a rough measure of the saddle's energy from the gas. RPBE has no dispersion term, so can put a state that dispersion binds, as it does a large adsorbed molecule, far too high. The methods' agreement is therefore also counted without it."], "members": [{"member": "at neighbouring atoms of two dimers in one row (bare Ge and bare Sn)", "note": "Its reaction energy is for the product in which PH₂ goes to the Sn atom and H to the Ge atom, and its other values are for a path on which PH₂ goes to the Ge atom and H to the Sn atom.", "r²SCAN+rVV10": -0.2, "HSE06-D3(BJ)": -0.17, "rev-vdW-DF2": 0.03, "RPBE": 0.48}, {"member": "at the two atoms of one dimer (bare Ge and bare Sn)", "r²SCAN+rVV10": 0.01, "HSE06-D3(BJ)": 0.05, "rev-vdW-DF2": 0.25, "RPBE": 0.68}], "agreement": {"margin": 0.03, "all methods but RPBE": {"on_each_member's_sign": {"agree": 0, "disagree": 0, "too_close_to_tell": 2}, "on_each_pair's_order": {"agree": 1, "disagree": 0}}, "all methods": {"on_each_member's_sign": {"agree": 0, "disagree": 1, "too_close_to_tell": 1}, "on_each_pair's_order": {"agree": 1, "disagree": 0}}, "HSE06-D3(BJ) against r²SCAN+rVV10": {"on_each_member's_sign": {"agree": 1, "disagree": 0, "too_close_to_tell": 1}, "on_each_pair's_order": {"agree": 1, "disagree": 0}, "mean_difference": 0.035, "mean_absolute_difference_as_percent_of_the_mean_size": 33.3, "mean_absolute_difference_in_changes_between_members_as_percent_of_their_mean_size": 4.8}, "rev-vdW-DF2 against r²SCAN+rVV10": {"on_each_member's_sign": {"agree": 0, "disagree": 0, "too_close_to_tell": 2}, "on_each_pair's_order": {"agree": 1, "disagree": 0}, "mean_difference": 0.235, "mean_absolute_difference_as_percent_of_the_mean_size": 223.8, "mean_absolute_difference_in_changes_between_members_as_percent_of_their_mean_size": 4.8}, "RPBE against r²SCAN+rVV10": {"on_each_member's_sign": {"agree": 0, "disagree": 1, "too_close_to_tell": 1}, "on_each_pair's_order": {"agree": 1, "disagree": 0}, "mean_difference": 0.675, "mean_absolute_difference_as_percent_of_the_mean_size": 642.9, "mean_absolute_difference_in_changes_between_members_as_percent_of_their_mean_size": 4.8}}}, {"quantity": "the adsorption energy, in eV", "methods_and_checks": ["Plane-wave PAW DFT on slabs in the DFT code, with no zero-point terms. A learned potential proposed the structures, r²SCAN+rVV10 converged them, and any other method is a single point on those. This sort of step missed our check against measurements. Against 3 measured activation energies of hydrides' and HCl's sticking on Si(001) and Ge(001), with zero-point terms added and the lowest of our mechanisms for each, r²SCAN+rVV10 was off by 0.33 eV on average (98% of their mean size), and too low in each. On the same structures the error was 0.26 eV (77%) in HSE06-D3(BJ), 0.21 eV (62%) in rev-vdW-DF2, 0.19 eV (57%) in RPBE. An apparent activation energy of sticking is only a rough measure of the saddle's energy from the gas. RPBE has no dispersion term, so can put a state that dispersion binds, as it does a large adsorbed molecule, far too high. The methods' agreement is therefore also counted without it."], "members": [{"member": "at neighbouring atoms of two dimers in one row (bare Ge and bare Sn)", "note": "Its reaction energy is for the product in which PH₂ goes to the Sn atom and H to the Ge atom, and its other values are for a path on which PH₂ goes to the Ge atom and H to the Sn atom.", "r²SCAN+rVV10": -1.02, "HSE06-D3(BJ)": -1.12, "rev-vdW-DF2": -0.81, "RPBE": -0.37}, {"member": "at the two atoms of one dimer (bare Ge and bare Sn)", "r²SCAN+rVV10": -1.1, "HSE06-D3(BJ)": -1.19, "rev-vdW-DF2": -0.86, "RPBE": -0.42}], "agreement": {"margin": 0.03, "all methods but RPBE": {"on_each_member's_sign": {"agree": 2, "disagree": 0}, "on_each_pair's_order": {"agree": 1, "disagree": 0}}, "all methods": {"on_each_member's_sign": {"agree": 2, "disagree": 0}, "on_each_pair's_order": {"agree": 1, "disagree": 0}}, "HSE06-D3(BJ) against r²SCAN+rVV10": {"on_each_member's_sign": {"agree": 2, "disagree": 0}, "on_each_pair's_order": {"agree": 1, "disagree": 0}, "mean_difference": -0.095, "mean_absolute_difference_as_percent_of_the_mean_size": 9.0, "mean_absolute_difference_in_changes_between_members_as_percent_of_their_mean_size": 12.5}, "rev-vdW-DF2 against r²SCAN+rVV10": {"on_each_member's_sign": {"agree": 2, "disagree": 0}, "on_each_pair's_order": {"agree": 1, "disagree": 0}, "mean_difference": 0.225, "mean_absolute_difference_as_percent_of_the_mean_size": 21.2, "mean_absolute_difference_in_changes_between_members_as_percent_of_their_mean_size": 37.5}, "RPBE against r²SCAN+rVV10": {"on_each_member's_sign": {"agree": 2, "disagree": 0}, "on_each_pair's_order": {"agree": 1, "disagree": 0}, "mean_difference": 0.665, "mean_absolute_difference_as_percent_of_the_mean_size": 62.7, "mean_absolute_difference_in_changes_between_members_as_percent_of_their_mean_size": 37.5}}}, {"quantity": "the reaction energy, in eV", "methods_and_checks": ["Plane-wave PAW DFT on slabs in the DFT code, with no zero-point terms. A learned potential proposed the structures, r²SCAN+rVV10 converged them, and any other method is a single point on those. This sort of step missed our check against measurements. Against 3 measured activation energies of hydrides' and HCl's sticking on Si(001) and Ge(001), with zero-point terms added and the lowest of our mechanisms for each, r²SCAN+rVV10 was off by 0.33 eV on average (98% of their mean size), and too low in each. On the same structures the error was 0.26 eV (77%) in HSE06-D3(BJ), 0.21 eV (62%) in rev-vdW-DF2, 0.19 eV (57%) in RPBE. An apparent activation energy of sticking is only a rough measure of the saddle's energy from the gas. RPBE has no dispersion term, so can put a state that dispersion binds, as it does a large adsorbed molecule, far too high. The methods' agreement is therefore also counted without it."], "members": [{"member": "at neighbouring atoms of two dimers in one row (bare Ge and bare Sn)", "note": "Its reaction energy is for the product in which PH₂ goes to the Sn atom and H to the Ge atom, and its other values are for a path on which PH₂ goes to the Ge atom and H to the Sn atom.", "r²SCAN+rVV10": -1.01, "HSE06-D3(BJ)": -1.01, "rev-vdW-DF2": -0.69, "RPBE": -0.37}, {"member": "at the two atoms of one dimer (bare Ge and bare Sn)", "r²SCAN+rVV10": -1.2, "HSE06-D3(BJ)": -1.26, "rev-vdW-DF2": -0.84, "RPBE": -0.46}], "agreement": {"margin": 0.03, "all methods but RPBE": {"on_each_member's_sign": {"agree": 2, "disagree": 0}, "on_each_pair's_order": {"agree": 1, "disagree": 0}}, "all methods": {"on_each_member's_sign": {"agree": 2, "disagree": 0}, "on_each_pair's_order": {"agree": 1, "disagree": 0}}, "HSE06-D3(BJ) against r²SCAN+rVV10": {"on_each_member's_sign": {"agree": 2, "disagree": 0}, "on_each_pair's_order": {"agree": 1, "disagree": 0}, "mean_difference": -0.03, "mean_absolute_difference_as_percent_of_the_mean_size": 2.7, "mean_absolute_difference_in_changes_between_members_as_percent_of_their_mean_size": 31.6}, "rev-vdW-DF2 against r²SCAN+rVV10": {"on_each_member's_sign": {"agree": 2, "disagree": 0}, "on_each_pair's_order": {"agree": 1, "disagree": 0}, "mean_difference": 0.34, "mean_absolute_difference_as_percent_of_the_mean_size": 30.8, "mean_absolute_difference_in_changes_between_members_as_percent_of_their_mean_size": 21.1}, "RPBE against r²SCAN+rVV10": {"on_each_member's_sign": {"agree": 2, "disagree": 0}, "on_each_pair's_order": {"agree": 1, "disagree": 0}, "mean_difference": 0.69, "mean_absolute_difference_as_percent_of_the_mean_size": 62.4, "mean_absolute_difference_in_changes_between_members_as_percent_of_their_mean_size": 52.6}}}]}